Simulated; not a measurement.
{"formula": "CsCuF6", "space_group": "R-3m", "property": "refractive index and optical absorption", "method": {"name": "r²SCAN by independent particles, moved to HSE06's gap, without excitons, local fields, phonons or spin–orbit coupling", "program": "dft"}, "notes": ["The onsets share the error of HSE06's gap. In our one test on a compound with trivalent Cu, Ag or Au, the mixed-valent AgO, HSE06's gap was a few tenths of an eV narrower than the measured one, though it often overstates other metals' gaps between d levels.", "Coordinates of k are in the reciprocal axes of the conventional cell.", "The remaining notes are on the crystal's structure and ground state.", "In our tests on oxides and fluorides of Cu or Ag that is beyond divalent, the gap in r²SCAN was typically 45 to 65% narrower than HSE06's, which may itself be too wide."], "caution": "Some of these results are doubtful; see the notes after them.", "structure": {"cell": {"a": 5.758, "c": 14.34}, "sites": [["Cs", "3a", 0, 0, 0], ["Cu", "3b", 0, 0, 0.5], ["F", "18h", 0.1445, 0.8555, 0.4295]], "relaxed_in": "r²SCAN", "starting_structure": "a calculated one from the Alexandria database"}, "values": {"refractive_index_at_long_wavelengths": 1.84, "electronic_permittivity": 3.37, "refractive_index_at_589_nm": 1.99, "refractive_index_at_589_nm_by_polarisation": {"across c": 1.95, "along c": 2.06}, "birefringence_at_long_wavelengths": 0.069, "birefringence_at_589_nm": 0.109, "abbe_number": 5.5, "onset_of_direct_absorption_at_1_per_μm_eV": 2.92, "onset_above_band_gap_eV": 0.16, "onset_of_direct_absorption_at_10_per_μm_eV": 3.04, "direct_absorption_at_589_nm_per_μm": 0, "efficiency_of_an_ideal_solar_cell_0.5_μm_thick_by_direct_absorption_percent": 5.5}, "ground_state": {"method": "r²SCAN", "program": "dft", "energy_above_hull_meV_per_atom": 25, "magnetic_order": "none"}, "notes_on_the_results": {"notes": ["The shift to HSE06's gap, of 1.55 eV, is probably set by d or f levels. It would then be false for the other transitions, and this spectrum far from the real one.", "Every transition is moved up by 1.55 eV, which makes the least direct gap 2.83 eV, as in HSE06. The band gap in HSE06 is 2.76 eV, and without phonons nothing is absorbed between the two.", "The transition across r²SCAN's least direct gap, at the zone-boundary point k = (0, 0.5, 1), is forbidden or nearly so: its Kane energy 2|p|²/m is under 0.01 eV. The first transition at that point whose mean Kane energy is 1 eV or more lies 2.45 eV higher.", "The polarisations' onsets lie close together: their spread, from where one reaches 1 per μm to where all do, is 0.03 eV.", "Up to 10 eV, the mean ε₂, smoothed by 0.1 eV, has peaks of 2.6 at 3.1 eV, 6.2 at 3.6 eV and 12 at 5.6 eV.", "Sunlight (AM1.5G) offers 3.4 mA/cm² above the band gap of 2.76 eV, of which a film 500 nm thick on a mirror, with no reflection at its front, absorbs 2.4 by direct transitions. With only the radiative loss of a perfect absorber with that gap, a film's efficiency would be 5.5%. That is as uncertain as the absorption near the edge.", "The shift exceeds the gap that it corrects, so the strength of the absorption near the edge is uncertain.", "If this gap lies between the filled and the empty d levels of Cu, HSE06 may overstate it, since in pyrite it sets such levels over 1 eV farther apart than GW does (Zhang and Jiang, 2021, Front. Chem. 9, 747972). The onsets would then be too high, and the index too low.", "In hindsight, the test on AgO probably shows no error of HSE06's."], "on_the_method": {"known_error": "In our test on pyrite, in which so large a shift was set by d levels, this method put the edge of absorption over 1 eV too high."}}, "run_times": {"this_property": ["HSE06 single point with band energies (8 atoms, 5×5×5 k-mesh, bands at 3 k-points): 17 s on 16 vCPUs (Intel Xeon).", "r²SCAN single point with independent-particle optics (8 atoms, 5×5×5 k-mesh, 64 bands, k·p interpolation between the k-points): 34 s on 4 vCPUs (Intel Xeon).", "r²SCAN single point with independent-particle optics (8 atoms, 5×5×5 k-mesh, 1 k-point for the optics, 12 empty bands): 9 s on 4 vCPUs (Intel Xeon).", "Together these used 7.4 vCPU-minutes."]}}